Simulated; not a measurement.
{"formula": "K2CaMgSb2", "space_group": "P-4m2", "property": "phonon spectrum", "method": {"name": "harmonic phonons by finite displacements in r²SCAN+rVV10", "program": "The DFT code for the forces and phonopy 4.13 for the interpolation, with our own scripts for the force constants and sums", "known_error": "In our tests of r²SCAN on insulators without moments, the highest optical frequency at Γ, without any longitudinal shift, was typically 1.3% from the measured one (91 crystals) and the entropy at 298 K 1.2% (62), with nine in ten within about 6 and 4%, but one soft polar mode was 30% too low."}, "notes": ["The force constants are from frozen waves at 8 distinct wavevectors, on a superlattice that is at least 14 Å across.", "The LO–TO splitting is from Born charges and ε∞ found by perturbation theory with r²SCAN.", "The optical frequencies at Γ are without the shift of the longitudinal modes.", "The sums over the modes are given whether or not the crystal survives to each temperature, and leave out anharmonicity and thermal expansion.", "An instability between the calculated wavevectors could be missed, as could a weak one to a uniform strain.", "The Debye temperature is that of a Debye spectrum with the same mean frequency, and can lie far from the usual one, which rests on the sound waves.", "The dispersion's lines are in the reciprocal axes of the conventional cell, and run from Γ up to the wave that doubles the primitive cell. A point with * is interpolated, which is least sure for the lowest branches, and can make a real mode imaginary. At ζ = 0 the longitudinal modes have their shift for that direction.", "The values leave out spin–orbit coupling.", "The remaining notes are on the crystal's structure and ground state.", "The gap in r²SCAN+rVV10 is typically 20 to 30% too narrow, by our tests.", "With spin–orbit coupling a gap in r²SCAN+rVV10 is usually too narrow, so it needn't be nearer the real one than the gap without."], "values": {"has_imaginary_modes": false, "highest_frequency_cm-1": 260, "optical_frequencies_at_gamma_cm-1": [76, 76, 82, 82, 96, 96, 109, 112, 118, 168, 180, 180, 228, 228, 230], "highest_longitudinal_frequency_at_gamma_cm-1": 233, "frequencies_at_zone_boundary_cm-1": {"Z": [24, 24, 58, 65, 65, 85, 88, 88, 96, 96, 116, 141, 168, 180, 180, 228, 228, 234], "R": [54, 61, 66, 72, 80, 80, 83, 85, 96, 112, 125, 125, 175, 192, 193, 219, 227, 230], "M": [64, 65, 76, 80, 80, 81, 91, 105, 107, 109, 109, 126, 155, 162, 162, 205, 260, 260], "X": [65, 66, 67, 72, 81, 85, 85, 88, 95, 112, 113, 120, 177, 191, 192, 219, 224, 229], "A": [69, 69, 70, 72, 76, 76, 96, 97, 104, 117, 117, 126, 156, 162, 162, 205, 257, 257]}, "dispersion_cm-1": {"(ζ, 0, 0)": {"ζ = 0": [0, 0, 0, 76, 78, 82, 92, 96, 98, 109, 112, 118, 168, 180, 210, 228, 229, 230], "ζ = 1/8*": [14, 21, 31, 76, 81, 82, 90, 94, 98, 109, 113, 119, 168, 181, 208, 223, 227, 233], "ζ = 1/4*": [32, 40, 57, 76, 83, 84, 88, 91, 97, 108, 114, 121, 170, 186, 202, 221, 224, 233], "ζ = 3/8*": [51, 56, 72, 75, 83, 83, 85, 89, 96, 110, 114, 121, 174, 190, 194, 220, 222, 231], "ζ = 1/2": [65, 66, 67, 72, 81, 85, 85, 88, 95, 112, 113, 120, 177, 191, 192, 219, 224, 229]}, "(ζ, ζ, 0)": {"ζ = 0": [0, 0, 0, 76, 78, 82, 92, 96, 98, 109, 112, 118, 168, 180, 210, 228, 229, 230], "ζ = 1/8*": [20, 28, 44, 80, 81, 82, 91, 92, 98, 108, 113, 120, 167, 179, 211, 218, 226, 236], "ζ = 1/4": [42, 52, 75, 75, 81, 88, 89, 91, 99, 109, 112, 123, 164, 172, 195, 208, 236, 245], "ζ = 3/8*": [60, 64, 72, 78, 83, 87, 89, 99, 103, 109, 112, 124, 159, 164, 172, 205, 252, 255], "ζ = 1/2": [64, 65, 76, 80, 80, 81, 91, 105, 107, 109, 109, 126, 155, 162, 162, 205, 260, 260]}, "(0, 0, ζ)": {"ζ = 0": [0, 0, 0, 76, 76, 82, 82, 96, 96, 109, 118, 139, 168, 180, 180, 228, 228, 233], "ζ = 1/8*": [9, 9, 18, 74, 74, 84, 84, 96, 96, 107, 117, 139, 168, 180, 180, 228, 228, 233], "ζ = 1/4*": [16, 16, 35, 70, 70, 86, 86, 96, 96, 100, 116, 140, 168, 180, 180, 228, 228, 233], "ζ = 3/8*": [22, 22, 50, 67, 67, 87, 87, 91, 96, 96, 116, 141, 168, 180, 180, 228, 228, 234], "ζ = 1/2": [24, 24, 58, 65, 65, 85, 88, 88, 96, 96, 116, 141, 168, 180, 180, 228, 228, 234]}}, "density_of_states": {"bin_width_cm-1": 20, "percent_of_modes": [0, 2, 7, 17, 24, 11, 6, 1, 9, 6, 6, 7, 5]}, "mean_frequency_cm-1": 125, "mean_frequency_by_element_cm-1": {"K": 94, "Ca": 192, "Mg": 187, "Sb": 92}, "debye_temperature_of_the_mean_frequency_K": 240, "widest_gap_cm-1": 14, "branch_groups": [{"branches": 12, "range_cm-1": [0, 141], "kinetic_energy_percent": {"K": 49, "Sb": 46}}, {"branches": 6, "range_cm-1": [155, 260], "kinetic_energy_percent": {"Mg": 47, "Ca": 43}}], "zero_point_energy_meV_per_atom": 23.3, "vibrational_free_energy_meV_per_atom": {"50 K": 22, "100 K": 16, "200 K": -10, "298 K": -47, "600 K": -205, "1000 K": -474}, "vibrational_entropy_J_per_K_mol_atoms": {"50 K": 6.4, "100 K": 16.9, "200 K": 31.6, "298 K": 41.0, "600 K": 58.1, "1000 K": 70.8}, "isochoric_heat_capacity_J_per_K_mol_atoms": {"50 K": 11.2, "100 K": 18.8, "200 K": 23.0, "298 K": 24.0, "600 K": 24.7, "1000 K": 24.9}, "isochoric_specific_heat_at_298_K_J_per_g_K": 0.374, "mean_on_site_force_constant_N_per_m": {"K": 22, "Ca": 95, "Mg": 52, "Sb": 74}, "rms_displacement_along_one_axis_at_298_K_Å": {"K": 0.165, "Ca": 0.116, "Mg": 0.125, "Sb": 0.117}, "rms_displacement_along_one_axis_at_0_K_Å": {"K": 0.07, "Ca": 0.052, "Mg": 0.065, "Sb": 0.043}, "rms_displacement_by_axis_at_298_K_Å": {"K": {"c": 0.149, "perpendicular to c": 0.172}, "Ca": {"c": 0.13, "perpendicular to c": 0.108}, "Mg": {"c": 0.14, "perpendicular to c": 0.117}, "Sb": {"c": 0.122, "perpendicular to c": 0.115}}}, "structure": {"cell": {"a": 5.021, "c": 8.243}, "sites": [["K", "2g", 0, 0.5, 0.3586], ["Ca", "1a", 0, 0, 0], ["Mg", "1b", 0.5, 0.5, 0], ["Sb", "2g", 0, 0.5, 0.7927]], "relaxed_in": "r²SCAN+rVV10", "starting_structure": "a calculated one from the Open Quantum Materials Database"}, "ground_state": {"method": "r²SCAN+rVV10", "program": "dft", "energy_above_hull_meV_per_atom": 12, "magnetic_order": "none"}, "notes_on_the_results": {"notes": ["The zone's boundary is listed only where a wave doubles the cell. The softest mode there has 72% of its kinetic energy on Sb and 12% on Ca, and moves the atoms mostly perpendicular to c."]}, "run_times": {"this_property": ["r²SCAN+rVV10 single point, 9 runs (6 atoms, 128 k-points): 8 to 14 s each on 4 vCPUs (AMD EPYC), summing to 1.9 min.", "r²SCAN+rVV10 single point, 32 runs: from 7 s (12 atoms, 64 k-points) to 31 s (24 atoms, 32 k-points) on 16 vCPUs, summing to 6.7 min.", "r²SCAN DFPT permittivity and Born charges with their ground state (6 atoms, 72 k-points, 432-point k-mesh for the density and further k-points of its own for the field's response): 41 s on 4 vCPUs (AMD EPYC).", "phonopy, phonon spectrum and thermal properties from given force constants (6 atoms): 1 s on 4 vCPUs (AMD EPYC).", "phonopy, phonon density of states from given force constants (6 atoms): 1 s on 4 vCPUs (AMD EPYC).", "phonopy, phonon dispersion from given force constants (6 atoms): 1 s on 4 vCPUs (AMD EPYC).", "Together these used 2.0 vCPU-hours."]}}